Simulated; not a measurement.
{"formula": "KCuS", "space_group": "Pnma", "property": "Bader charges", "method": {"name": "r²SCAN+rVV10, with Bader's analysis of the density", "program": "our DFT code", "known_error": "In our tests on over 100 crystals, our DFT code's and VASP's mean charges of an element differed by 0.01 e in the median, and by about 0.3 e at most, in perchlorates, where our DFT code's match a calculation with all the electrons."}, "notes": ["A Bader charge is not an oxidation state: in a salt it's usually smaller, and in an alloy it also counts how the atoms share the space.", "Our own script averages the atoms' charges, and gives any maximum of the density on a bond between two like atoms of a non-metal or metalloid to those atoms.", "The remaining notes are on the crystal's structure and ground state.", "A real form can lie above another if it is made at high pressure or temperature. DFT can also misrank two forms, as r²SCAN puts rutile above anatase, and hcp Co above bcc.", "r²SCAN+rVV10 puts Cu's and Ag's filled d levels too high, so such a compound's gap is typically 0.6 to 1.1 eV too narrow, and can close."], "values": {"mean_charges_e": {"K": 0.82, "Cu": 0.25, "S": -1.07}, "mean_basin_volumes_Å3": {"K": 23.2, "Cu": 24.2, "S": 35.6}}, "structure": {"cell": {"a": 10.629, "b": 5.224, "c": 6.179}, "sites": [["K", "4c", 0.1556, 0.25, 0.4791], ["Cu", "4a", 0, 0, 0], ["S", "4c", 0.4114, 0.25, 0.7278]], "relaxed_in": "r²SCAN+rVV10", "starting_structure": "a calculated one from the Materials Project"}, "ground_state": {"method": "r²SCAN+rVV10", "program": "our DFT code", "energy_above_hull_meV_per_atom": 24, "magnetic_order": "none"}, "notes_on_the_results": {"notes": ["The basins leave out 3% of the cell, where the density is under 0.001 electrons per bohr³.", "The remaining notes are on the crystal's structure and ground state.", "Another structure of this formula, one from Alexandria in space group Cmcm, lies 12 meV per atom below the crystal."]}, "run_times": {"this_property": ["Our DFT code, r²SCAN+rVV10 single point with Bader charges (12 atoms, 108 k-points): 43 s on 4 vCPUs (AMD EPYC)."]}}